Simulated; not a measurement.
{"what": "The passage of one Co atom through monolayer 1T-HfS₂ with no defect.", "series": ["Metals through monolayer 1T-HfS₂ with no defect (the metal changes)", "Co through openings in monolayer 1T-HfS₂ (the opening changes)", "Co through sheets with no defect (the sheet changes)"], "method": "Plane-wave PAW DFT in our DFT code, with a smooth cutoff about 510 eV, Gaussian smearing of 0.01 eV, a dipole correction and a search for lower electronic states at each minimum and top. Structures, and every value that names no other method, are from r²SCAN+rVV10 on Γ alone, at its own lattice constant. The values of HSE06+rVV10, rev-vdW-DF2, RPBE are single points at those structures, and not their own minima or saddles. HSE06's rVV10 has our DFT code's own fitted damping. RPBE has no dispersion. Each value under energies includes the change that r²SCAN+rVV10 gave on a Γ-centred 3×3 k-mesh. The periodic cell is neutral, with one guest, and the sheet free-standing, with no substrate, metal film or field. Energies are static, with no zero-point or thermal terms, and with collinear spin and no spin–orbit coupling.", "search": "The learned potential PET-MAD-S 1.6 proposed the structures: it dropped the atom on up to ten spots of each face (or of one, where they're alike) and put it at 16 random places in the sheet, all within 2.4 Å of the cell's middle, and relaxed 10 ways through, of which 1 had its minima relaxed in DFT. The minima and tops given here were then relaxed in r²SCAN+rVV10, with every atom free and the cell fixed, the tops by a climbing elastic band. The atom was also dropped on any of the usual sites that those lacked in r²SCAN+rVV10 itself. The path is the lowest over all those hops, which may be joined through copies by symmetry. Hops that looked far lower than the highest weren't climbed. No path was tried on which the atom stays behind in place of one of the sheet's, so a lower route may exist. The landings and the path were chosen on the coarser k-mesh. In choosing the deepest minimum, one more within 0.15 eV of the lowest was also compared on the finer one.", "lab_check": "The barriers are unchecked, as we found no measured one for a metal's passage through a known opening. Against related measurements, mostly on supported sheets or bulk crystals, r²SCAN+rVV10 missed two of our marks. Taking a top under the free atom's energy plus 0.3 eV as passable, it gave 4 of 5 reported outcomes (3 of them inferred with DFT's help), but not the only one that was blocked, Au at bilayer silica. For K on graphene it gave a binding 46% (0.46 eV) stronger, and a height just over 7% lower, than those on graphite, against marks of 25% and 7%. It met our marks on 6 bond lengths in graphene's holes (1.2% off on average; 4 are EXAFS fits of N-doped carbon powders) and on adatoms' sites and magnetism (5 of 6 right, but not Co's site).", "known_errors": "The search can miss a lower path or minimum. A second one, with other random starts and twice the effort, moved 5 of 58 random cases' barriers by over 0.1 eV: one down by 0.4 eV (53%), and four up by 8 to 14%. Another learned potential led DFT to a barrier over 0.1 eV lower in 2 of 27 (by 4 to 5%), and to such a deeper minimum in 1 of 28 (by 7% of its binding). Cells about twice as large moved 10 barriers by 0.05 eV on average (1.5% of their mean, but 45% of the smallest), and their binding energies by up to 7%, though the cases that depend most on the k-mesh weren't among them. In 4 cases VASP, on the same structures, differed by up to 0.02 eV in the barrier (at most 8%) and up to 0.13 eV in the binding energy (29% of that one).", "definitions": "A minimum counts if the guest has pulled none of the sheet's atoms from its place, or else only where no other was found. A landing is the lowest such one that an atom dropped from that side relaxed into, which can lie within the sheet, or at which the proposed paths stopped at over 1.9 Å from the middle on that side, if the way from there has the same top. A barrier is the path's top over that landing, so it leaves out the energy to get away again afterwards. The binding energy is the free atom's and the empty sheet's, less that of the deepest minimum that counts, which needn't lie on the path. A height is over the sheet's middle plane, as that lies about the atom. The solid metal is hcp Co.", "empty_sheet": {"cell": "Hf16S32", "unstrained_lattice_constant_A": 3.633, "faces_are_alike": true, "widest_straight_channel_radius_to_the_nuclei_A": 1.21, "cell_moment_muB": {"r²SCAN+rVV10": 0.0, "HSE06+rVV10": 0.0, "rev-vdW-DF2": 0.0, "RPBE": 0.0}, "highest_filled_and_lowest_empty_level_from_the_upper_vacuum_eV": {"r²SCAN+rVV10": [-6.69, -5.09], "HSE06+rVV10": [-7.04, -4.94]}}, "free_atom_moment_muB": {"r²SCAN+rVV10": 3.0, "HSE06+rVV10": 3.0, "rev-vdW-DF2": 3.0, "RPBE": 3.0}, "energies": {"barrier_from_above_eV": {"r²SCAN+rVV10": 2.42, "HSE06+rVV10": 2.48, "rev-vdW-DF2": 2.24, "RPBE": 2.31}, "binding_energy_eV": {"r²SCAN+rVV10": 3.54, "HSE06+rVV10": 2.68, "rev-vdW-DF2": 3.98, "RPBE": 3.19}, "top_over_the_free_atom_eV": {"r²SCAN+rVV10": -1.12, "HSE06+rVV10": -0.2, "rev-vdW-DF2": -1.74, "RPBE": -0.88}, "deepest_minimum_over_the_solid_metal_eV": {"r²SCAN+rVV10": 1.35}, "top_over_the_solid_metal_eV": {"r²SCAN+rVV10": 3.77}}, "agreement": {"barrier_from_above": "The 4 functionals span 0.24 eV (10% of r²SCAN+rVV10's value), and agree on the sign.", "binding_energy": "The 4 functionals span 1.30 eV (37% of r²SCAN+rVV10's value), and agree on the sign.", "top_over_the_free_atom": "The 4 functionals span 1.54 eV (138% of r²SCAN+rVV10's value), and agree on the sign."}, "rates": {"about": "log₁₀ of the passages a second of an atom at the upper landing, by Arrhenius's law with an assumed, and not calculated, attempt frequency of 10¹³ per second. It leaves out getting away on the far side, and the atom's leaving by easier ways.", "at_100_C": {"r²SCAN+rVV10": -19.7, "HSE06+rVV10": -20.5, "rev-vdW-DF2": -17.3, "RPBE": -18.2, "spread_in_decades": 3.2}, "at_400_C": {"r²SCAN+rVV10": -5.1, "HSE06+rVV10": -5.6, "rev-vdW-DF2": -3.8, "RPBE": -4.3, "spread_in_decades": 1.8}}, "landing_from_above": {"height_A": 1.91, "nearest_neighbours_A": {"S": [2.18, 2.18, 2.19], "Hf": [2.81, 2.82, 2.82]}, "guest_hirshfeld_moment_muB": 1.35, "guest_bader_charge_e": 0.42, "largest_move_of_a_sheet_atom_A": 0.08, "cell_moment_muB": {"r²SCAN+rVV10": 1.0, "HSE06+rVV10": 3.0, "rev-vdW-DF2": 1.0, "RPBE": 1.0}, "highest_filled_and_lowest_empty_level_from_the_upper_vacuum_eV": {"r²SCAN+rVV10": [-5.51, -4.92], "HSE06+rVV10": [-5.13, -4.73]}}, "top_of_the_path": {"height_A": -0.62, "nearest_neighbours_A": {"S": [2.18, 2.38, 2.49], "Hf": [2.37, 2.53, 2.91]}, "guest_hirshfeld_moment_muB": 1.32, "guest_bader_charge_e": 0.27, "sheet_bonds_opened": ["Hf–S from 2.54 to 4.49 Å"], "largest_move_of_a_sheet_atom_A": 1.12, "cell_moment_muB": {"r²SCAN+rVV10": 1.0, "HSE06+rVV10": 1.0, "rev-vdW-DF2": 1.0, "RPBE": 1.0}, "highest_filled_and_lowest_empty_level_from_the_upper_vacuum_eV": {"r²SCAN+rVV10": [-5.42, -4.95], "HSE06+rVV10": [-5.32, -4.8]}, "energy_of_bending_the_sheet_alone_eV": 2.28}, "path": {"about": "From above to below, in r²SCAN+rVV10, without the finer mesh. Energies count from the landing from above, and the images' include the smearing's entropy.", "steps": [{"minimum_eV": 0.0, "height_A": 1.91, "nearest_neighbours_A": {"S": [2.18, 2.18, 2.19], "Hf": [2.81, 2.82, 2.82]}}, {"hop": "climbed", "top_eV": 2.27, "images_height_A": [1.91, 1.12, 0.69, -0.16, -0.62, -0.98, -1.09, -1.16, -1.91], "images_eV": [0.0, 0.11, 1.22, 2.23, 2.27, 0.98, 0.46, 0.03, 0.0], "images_cell_moment_muB": [1.0, 1.0, 1.0, 1.0, 1.0, 1.0, 1.0, 1.0, 1.0]}, {"minimum_eV": 0.0, "height_A": -1.91, "nearest_neighbours_A": {"S": [2.18, 2.18, 2.19], "Hf": [2.81, 2.82, 2.82]}}]}, "structures": {"about": "Cartesian positions in Å, from r²SCAN+rVV10, of the guest and of 24 of the sheet's atoms about its way.", "cell": [[14.533, 0.0, 0.0], [-7.267, 12.586, 0.0], [0.0, 0.0, 17.0]], "empty": ["Hf -0.91 1.57 0.00", "S 0.91 0.52 1.44", "S -0.91 -0.52 -1.44", "Hf -2.73 4.72 0.00", "S -0.91 3.67 1.44", "S -2.72 2.62 -1.44", "Hf 0.91 -1.57 0.00", "S 2.73 -2.62 1.44", "S 0.91 -3.67 -1.44", "Hf 2.72 1.57 0.00", "S 4.54 0.53 1.44", "S 2.73 -0.52 -1.44", "Hf 0.91 4.72 0.00", "S 2.72 3.67 1.44", "S 0.91 2.62 -1.44", "Hf 4.54 -1.57 0.00", "S -4.54 -2.62 1.44", "Hf -4.54 1.57 0.00", "S -2.73 0.53 1.44", "S -4.54 -0.52 -1.44", "Hf -0.91 -4.72 0.00", "Hf -2.72 -1.57 0.00", "S -0.91 -2.62 1.44", "S -2.72 -3.67 -1.44"], "landing_from_above": ["Co -0.89 -0.53 1.87", "Hf -0.91 1.56 -0.02", "S 0.95 0.56 1.48", "S -0.92 -0.52 -1.51", "Hf -2.72 4.72 0.01", "S -0.91 3.65 1.44", "S -2.72 2.62 -1.44", "Hf 0.89 -1.56 -0.05", "S 2.70 -2.61 1.43", "S 0.91 -3.68 -1.46", "Hf 2.72 1.56 -0.02", "S 4.54 0.52 1.44", "S 2.74 -0.52 -1.46", "Hf 0.91 4.71 0.01", "S 2.73 3.67 1.44", "S 0.91 2.62 -1.44", "Hf 4.54 -1.58 0.00", "S -4.52 -2.61 1.44", "Hf -4.55 1.58 -0.04", "S -2.76 0.54 1.48", "S -4.54 -0.53 -1.44", "Hf -0.90 -4.71 -0.02", "Hf -2.71 -1.57 -0.02", "S -0.91 -2.68 1.48", "S -2.73 -3.67 -1.44"], "top_of_the_path": ["Co -0.56 0.42 -0.62", "Hf -0.98 2.12 0.98", "S 0.80 0.36 1.34", "S -0.91 -1.10 -2.14", "Hf -2.79 4.89 0.21", "S -0.89 4.27 1.98", "S -2.51 2.68 -0.99", "Hf 0.85 -1.67 -0.37", "S 2.66 -2.58 1.29", "S 0.95 -3.88 -1.63", "Hf 2.70 1.55 0.00", "S 4.51 0.49 1.43", "S 2.78 -0.46 -1.54", "Hf 0.92 4.82 0.16", "S 2.74 3.63 1.51", "S 0.61 2.58 -1.04", "Hf 4.53 -1.57 -0.08", "S -4.44 -2.59 1.23", "Hf -4.52 1.57 0.05", "S -2.62 0.30 1.31", "S -4.54 -0.41 -1.53", "Hf -0.91 -4.79 -0.15", "Hf -2.60 -1.65 -0.43", "S -0.91 -2.67 1.17", "S -2.75 -3.87 -1.65"]}, "run_times": ["relaxation with r²SCAN+rVV10 in our DFT code (3 atoms): 8 s on 8 vCPUs (AMD EPYC).", "starting structures, relaxed by the learned potential PET-MAD-S 1.6 (48 atoms): 26 s on 4 vCPUs (AMD EPYC).", "r²SCAN+rVV10 relaxations in our DFT code, with searches for lower electronic states, 7 runs (48 to 49 atoms): 41 to 385 s each on 16 vCPUs (AMD EPYC).", "a search for resting places and paths, by the learned potential PET-MAD-S 1.6 (49 atoms): 548 s on 8 vCPUs (AMD EPYC).", "r²SCAN+rVV10 climbing elastic band in our DFT code, with a search for lower electronic states at its top (49 atoms): 721 s on 16 vCPUs (AMD EPYC).", "single points in our DFT code, with searches for lower electronic states, by r²SCAN+rVV10, rev-vdW-DF2, RPBE, 5 runs (1 to 49 atoms): 174 to 938 s each on 16 vCPUs (AMD EPYC).", "HSE06+rVV10 single point in our DFT code, started from r²SCAN+rVV10's, with searches for lower electronic states, 4 runs (1 to 49 atoms): 36 to 49 s each on one H200.", "single points in our DFT code, with searches for lower electronic states, by r²SCAN+rVV10 (48 atoms): 45 s on 16 vCPUs (AMD EPYC).", "r²SCAN+rVV10 relaxation of the solid metal in our DFT code (2 atoms): 12 s on 8 vCPUs (AMD EPYC)."]}